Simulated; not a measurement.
{"formula": "Cs2AgIrF6", "space_group": "Fm-3m", "property": "band gap", "method": {"name": "HSE06, without phonons or spin–orbit coupling, but for the values that name the coupling", "program": "dft", "known_error": "We have no test on such crystals, and in our tests on nine compounds of Pd, Pt or Ir without moments, none an oxide, fluoride or chloride, HSE06 missed the measured gap by 0.3 eV on average, either way."}, "notes": ["If this gap lies between the filled and the empty d levels of Ir, excitations within that shell can absorb light far below it.", "The change that spin–orbit coupling makes to the gap is from HSE06 made self-consistent with it."], "values": {"band_gap_eV": 3.58, "gap_type": "direct", "valence_top_at": "X", "conduction_bottom_at": "X", "least_direct_gap_eV": 3.58, "band_gap_with_spin_orbit_eV": 3.24, "least_direct_gap_with_spin_orbit_eV": 3.24}, "structure": {"cell": {"a": 8.898}, "sites": [["Cs", "8c", 0.25, 0.25, 0.25], ["Ag", "4a", 0, 0, 0], ["Ir", "4b", 0.5, 0.5, 0.5], ["F", "24e", 0.272, 0, 0]], "relaxed_in": "r²SCAN", "starting_structure": "a calculated one from the Alexandria database"}, "ground_state": {"method": "r²SCAN", "program": "dft", "energy_above_hull_meV_per_atom": 37, "band_gap_eV": 2.01, "band_gap_with_spin_orbit_eV": 1.67, "magnetic_order": "none"}, "run_times": {"this_property": ["HSE06 single point (10 atoms, 4×4×4 k-mesh): 10 s on 16 vCPUs (Intel Xeon).", "HSE06 single point with band energies (10 atoms, 3×3×3 k-mesh, bands at 1 k-point): 9 s on 16 vCPUs (Intel Xeon).", "HSE06+SOC single point with band energies (10 atoms, 3×3×3 k-mesh, bands at 1 k-point): 40 s on 16 vCPUs (Intel Xeon).", "Together these used 16 vCPU-minutes."]}}